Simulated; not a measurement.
{"formula": "LaYNi4", "space_group": "F-43m", "property": "relaxed structure and formation energy", "method": {"name": "r²SCAN", "program": "dft", "known_error": "On alloys and other crystals with few anions or none in our tests, it missed measured formation enthalpies by 0.05 eV per atom and volumes by 1.5% on average. Its competing phases and elements may have used any of our builds. Put on one zero, their energies agreed within 0.13 meV per atom in nine of ten, but about one magnetic run in fifty ended in another state."}, "notes": ["A learned potential took the relaxation's first steps, and DFT finished it. No distortion of lower symmetry was looked for, except any that an order of spins or orbitals brings, so the crystal may be unstable against one.", "The hull is built from a list of measured and predicted phases of these elements, in the same method. Most of those were relaxed by a learned potential and then loosely by DFT, which in a few left the potential's cell as it was.", "In our tests the cohesive energies of 22 transition metals missed by 0.4 eV per atom on average, and a compound carries its elements' errors in proportion.", "The states at the Fermi level are averaged over about 0.1 eV.", "The formation energy is relative to double hcp La, hcp Y (ferromagnetic in r²SCAN, unlike the real metal; the moments lower that metal by about 40 meV per Y atom) and ferromagnetic fcc Ni.", "Our list of phases has no other structure of this formula, so none was compared."], "values": {"formation_energy_eV_per_atom": -0.295, "energy_above_hull_meV_per_atom": 30, "cohesive_energy_eV_per_atom": 4.74, "band_gap_eV": 0.0, "states_at_fermi_level_per_eV_per_atom": 0.42, "unenhanced_sommerfeld_coefficient_mJ_per_K2_per_mol_of_atoms": 0.98, "density_g_per_cm3": 8.17, "volume_Å3_per_atom": 15.67, "magnetic_order": "none", "dimensions_of_bonding": 3, "is_polar": false, "nearest_neighbours_Å": {"Ni–Ni": 2.53, "La–Ni": 2.99, "Y–Ni": 2.99}, "neighbours": {"La": "12 Ni at 2.99 Å and 4 Y at 3.13 Å", "Y": "12 Ni at 2.99 Å and 4 La at 3.13 Å", "Ni": "6 Ni (3 at 2.53 and 3 at 2.57 Å), 3 Y at 2.99 Å and 3 La at 2.99 Å [icosahedron]"}, "lowest_mixture_of_other_formulas": [{"formula": "Y15Ni32", "space_group": "F-43m", "share_of_atoms": 0.522, "formation_energy_eV_per_atom": -0.371, "structure_is_from": "the Materials Project"}, {"formula": "La7Ni16", "space_group": "I-42m", "share_of_atoms": 0.369, "formation_energy_eV_per_atom": -0.278, "structure_is_from": "the Materials Project"}, {"formula": "LaNi", "space_group": "Cmcm", "share_of_atoms": 0.109, "formation_energy_eV_per_atom": -0.264, "structure_is_from": "the Materials Project"}], "energy_above_that_mixture_meV_per_atom": 30}, "structure": {"cell": {"a": 7.218}, "sites": [["La", "4a", 0, 0, 0], ["Y", "4c", 0.25, 0.25, 0.25], ["Ni", "16e", 0.6242, 0.6242, 0.6242]], "relaxed_in": "r²SCAN", "before_relaxation": {"source": "a calculated one from the Alexandria database", "space_group": "F-43m", "cell": {"a": 7.283}, "sites": [["La", "4a", 0, 0, 0], ["Y", "4c", 0.25, 0.25, 0.25], ["Ni", "16e", 0.6243, 0.6243, 0.6243]]}}, "notes_on_the_results": {"notes": ["The relaxed crystal is itself among the listed phases, one from Alexandria.", "No lower state came from starting with parallel spins."]}, "run_times": {"relaxation_and_ground_state": ["The learned potential PET-OMat, first guess at the structure, which DFT may not use (6 atoms): 16 s on 4 vCPUs (AMD EPYC).", "r²SCAN single point, 5 runs (6 atoms): from 6 s (7×7×7 k-mesh, light settings) to 10 s (1,024 k-points) on 4 vCPUs (AMD EPYC), summing to 43 s.", "r²SCAN relaxation (6 atoms, 432 k-points, 4 steps): 11 s on 4 vCPUs (AMD EPYC).", "r²SCAN single point with band energies (6 atoms, 8×8×8 k-mesh, bands at 96 k-points): 15 s on 4 vCPUs (AMD EPYC).", "Together these used 5.7 vCPU-minutes."]}}